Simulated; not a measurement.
{"formula": "NiPdNbTe3", "space_group": "P2_1/m", "property": "relaxed structure and formation energy", "method": {"name": "r²SCAN+rVV10", "program": "dft", "known_error": "On layered crystals in our tests, it missed measured formation enthalpies by 0.08 eV per atom and volumes by 1.9% on average. Its competing phases and elements may have used any of our builds. Put on one zero, their energies agreed within 0.13 meV per atom in nine of ten, but about one magnetic run in fifty ended in another state."}, "notes": ["A learned potential took the relaxation's first steps, and DFT finished it. No distortion of lower symmetry was looked for, except any that an order of spins or orbitals brings, so the crystal may be unstable against one.", "The values with spin–orbit coupling rest on a further run, with no atom moved. All the others leave it out.", "The hull is built from a list of measured and predicted phases of these elements, in the same method. Most of those were relaxed by a learned potential and then loosely by DFT, which in a few left the potential's cell as it was.", "In our tests the cohesive energies of 22 transition metals missed by 0.4 eV per atom on average, and a compound carries its elements' errors in proportion.", "The states at the Fermi level are averaged over about 0.1 eV.", "A label such as Te1 counts that element's sites, in the structure's order.", "Our list of phases has no other structure of this formula, so none was compared."], "structure": {"cell": {"a": 7.608, "b": 3.78, "c": 10.37, "beta": 106.36}, "sites": [["Ni", "2e", 0.0446, 0.25, 0.4356], ["Pd", "2e", 0.6089, 0.25, 0.0911], ["Nb", "2e", 0.1997, 0.25, 0.6972], ["Te", "2e", 0.5683, 0.25, 0.8188], ["Te", "2e", 0.7283, 0.25, 0.4962], ["Te", "2e", 0.9733, 0.25, 0.179]], "relaxed_in": "r²SCAN+rVV10", "before_relaxation": {"source": "a calculated one from the Open Quantum Materials Database", "space_group": "P2_1/m", "cell": {"a": 7.657, "b": 3.803, "c": 10.68, "beta": 107.25}, "sites": [["Ni", "2e", 0.0465, 0.25, 0.4382], ["Pd", "2e", 0.6092, 0.25, 0.0916], ["Nb", "2e", 0.2022, 0.25, 0.6971], ["Te", "2e", 0.5709, 0.25, 0.8233], ["Te", "2e", 0.7238, 0.25, 0.4903], ["Te", "2e", 0.9758, 0.25, 0.1867]]}}, "values": {"formation_energy_eV_per_atom": -0.461, "energy_above_hull_meV_per_atom": 0, "cohesive_energy_eV_per_atom": 4.4, "band_gap_eV": 0.0, "states_at_fermi_level_per_eV_per_atom": 0.46, "unenhanced_sommerfeld_coefficient_mJ_per_K2_per_mol_of_atoms": 1.08, "density_g_per_cm3": 7.44, "volume_Å3_per_atom": 23.84, "magnetic_order": "none", "formation_energy_with_spin_orbit_eV_per_atom": -0.454, "band_gap_with_spin_orbit_eV": 0.0, "states_at_fermi_level_with_spin_orbit_per_eV_per_atom": 0.47, "dimensions_of_bonding": 2, "is_polar": false, "nearest_neighbours_Å": {"Ni–Ni": 2.52, "Ni–Te": 2.52, "Ni–Nb": 2.64, "Pd–Te": 2.64}, "neighbours": {"Ni": "2 Ni at 2.52 Å, 4 Te (2 at 2.52, 1 at 2.56 and 1 at 2.65 Å) and 3 Nb (1 at 2.64 and 2 at 2.74 Å) [NiTe₄ tetrahedron, angles 97 to 122°]", "Pd": "4 Te (2 at 2.64, 1 at 2.66 and 1 at 2.75 Å), 2 Pd at 2.85 Å and 2 Nb at 2.95 Å [PdTe₄ tetrahedron, angles 91 to 118°]", "Nb": "3 Ni (1 at 2.64 and 2 at 2.74 Å), 5 Te (1 at 2.73, 2 at 2.81 and 2 at 2.92 Å) and 2 Pd at 2.95 Å [1 more Te at 3.61 Å]", "Te1": "3 Pd (2 at 2.64 and 1 at 2.75 Å) and 1 Nb at 2.73 Å", "Te2": "3 Ni (2 at 2.52 and 1 at 2.65 Å) and 2 Nb at 2.92 Å", "Te3": "1 Ni at 2.56 Å, 1 Pd at 2.66 Å and 2 Nb at 2.81 Å"}, "shortest_distances_of_other_pairs_Å": {"Nb–Nb": 3.78}, "lowest_mixture_of_other_formulas": [{"formula": "NbNiTe2", "space_group": "Pmna", "share_of_atoms": 0.444, "formation_energy_eV_per_atom": -0.493, "structure_is_from": "the Materials Project"}, {"formula": "Pd3Te2", "space_group": "R32", "share_of_atoms": 0.208, "formation_energy_eV_per_atom": -0.389, "structure_is_from": "OQMD"}, {"formula": "Nb2Pd3Te8", "space_group": "Pbam", "share_of_atoms": 0.181, "formation_energy_eV_per_atom": -0.472, "structure_is_by_analogy": true}, {"formula": "NbNi2Te3", "space_group": "P2_1/m", "share_of_atoms": 0.167, "formation_energy_eV_per_atom": -0.421, "structure_is_by_analogy": true}], "energy_above_that_mixture_meV_per_atom": -5}, "notes_on_the_results": {"notes": ["Through its 4 Te, Ni shares edges with 2 Ni and 3 Nb, and corners with 2 Ni (Ni–Te–Ni 97°), 1 Pd and 2 Nb. Through its 4 Te, Pd shares edges with 2 Pd and 2 Nb, and corners with 1 Ni, 2 Pd (Pd–Te–Pd 91°) and 1 Nb. Through its 5 Te, Nb shares edges with 3 Ni, 2 Pd and 2 Nb, and corners with 2 Ni and 1 Pd.", "The strongest bonds, judged by their lengths, form layers, and the shortest contact between those is Te–Te at 3.87 Å.", "The formation energy is relative to ferromagnetic fcc Ni, fcc Pd (ferromagnetic in r²SCAN+rVV10, unlike the real metal; the moments lower that metal by about 10 meV per Pd atom), bcc Nb and trigonal Te.", "The relaxed crystal is itself among the listed phases, one from OQMD.", "No lower state came from starting with parallel or opposed spins."]}, "run_times": {"relaxation_and_ground_state": ["The learned potential PET-OMat, first guess at the structure, which DFT may not use (12 atoms): 12 s on 4 vCPUs (AMD EPYC).", "r²SCAN+rVV10 single point (12 atoms, 36 k-points, spin-polarised): 22 s on 4 vCPUs (AMD EPYC).", "r²SCAN+rVV10 single point, 11 runs (light settings): from 7 s (12 atoms, 120 k-points) to 35 s (24 atoms, 60 k-points, spin-polarised) on 16 vCPUs (AMD EPYC), summing to 3.3 min.", "r²SCAN+rVV10 relaxation, 2 runs (12 atoms): 23 s (120 k-points, 9 steps) and 33 s (330 k-points, 5 steps) on 16 vCPUs (AMD EPYC).", "r²SCAN+rVV10 single point with band energies (12 atoms, 160 k-points, bands at 234 k-points): 24 s on 16 vCPUs (AMD EPYC).", "r²SCAN+rVV10 single point with density of states (12 atoms, 70 k-points, 560-point k-mesh for the density of states): 21 s on 16 vCPUs (AMD EPYC).", "r²SCAN+rVV10+SOC single point with density of states (12 atoms, 70 k-points, 560-point k-mesh for the density of states): 53 s on 16 vCPUs (AMD EPYC).", "Together these used 96 vCPU-minutes."]}}